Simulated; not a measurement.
{"formula": "CaScTaIr2", "space_group": "I-4m2", "property": "orbital make-up of the electronic states", "method": {"name": "r²SCAN, with Löwdin's projections of the states", "program": "our DFT code", "known_error": "In our tests on 61 crystals, our DFT code and VASP agreed within 0.05 eV on a centre and 1 point on a share nine times in ten, but another choice of orbitals often changes a share by 10 to 60% of itself, and typically moves a centre by 0.1 eV, or by 0.3 for an early metal's d and 0.7 for a metal's p."}, "notes": ["Our DFT code projects the states on free atoms' orbitals, made orthogonal by Löwdin's method, and our own script averages over energy, so counts and shares are approximate.", "A shell's centre is the mean energy of the middle 80% of its filled states, over all its element's atoms, and its marks are the means around their 10% and 90% points. Its count includes its share of the bonds, so a formally empty shell has one too.", "Energies are from the Fermi level, and states are counted down to −12 eV, or −17 for Sc 3d and Ta 5d. A shell may have gaps between its marks, so its centre is a mean and needn't be a level. Weight in a distant band can pull a mark far out, and the centre too.", "Densities of states are of both spins, and are converged to about 5%, except beside narrow peaks and in dips. Those at the Fermi level are averaged over about 0.1 eV, so beside a steep edge they take in its tail.", "The rest of the states lies in shells that aren't named, such as most elements' outer s, or in no orbital, as between the atoms. Most metals' empty p shells aren't projected on, so their neighbours' counts and shares take in part of that weight.", "The empty d shell of Ca is projected on for the shares, and not for the counts.", "The d shells of Ca and Sc are wide enough to take in part of the neighbours' states, so their weight in the filled states and at the Fermi level can be too high.", "These states are calculated without spin–orbit coupling, which would split Ir 5d and Ta 5d."], "structure": {"cell": {"a": 4.369, "c": 10.952}, "sites": [["Ca", "2a", 0, 0, 0], ["Sc", "2c", 0, 0.5, 0.25], ["Ta", "2d", 0, 0.5, 0.75], ["Ir", "4e", 0, 0, 0.3819]], "relaxed_in": "r²SCAN", "starting_structure": "a calculated one from the Alexandria database"}, "values": {"filled_shells": {"Sc 3d": {"electrons_per_atom": 1.9, "centre_eV": -2.42, "lower_mark_eV": -4.2, "upper_mark_eV": -0.4}, "Ta 5d": {"electrons_per_atom": 4.0, "centre_eV": -2.55, "lower_mark_eV": -4.2, "upper_mark_eV": -0.3}, "Ir 5d": {"electrons_per_atom": 8.1, "centre_eV": -3.09, "lower_mark_eV": -4.2, "upper_mark_eV": -1.8}}, "states_at_the_fermi_level_per_eV_per_atom": 0.69, "mean_states_per_eV_per_atom_in_ranges_from_the_fermi_level": {"−1.5 to 0 eV": 0.53, "−0.3 to 0 eV": 0.67, "0 to 0.3 eV": 0.64, "0 to 1.5 eV": 0.58}, "shares_at_the_fermi_level_percent": {"Ta 5d": 40, "Sc 3d": 16, "Ir 5d": 15, "Ca 3d": 9, "the rest": 19}, "states_at_the_fermi_level_per_eV_per_atom_of_its_element": {"Ca 3d": 0.33, "Sc 3d": 0.57, "Ta 5d": 1.4, "Ir 5d": 0.25}}, "ground_state": {"method": "r²SCAN", "program": "our DFT code", "energy_above_hull_meV_per_atom": 67, "magnetic_order": "none"}, "notes_on_the_results": {"notes": ["Within 1.5 eV of the Fermi level the density of states, per eV and atom and averaged over about 0.1 eV, is highest (0.86) at +0.90 eV. It stays above half of that from +0.68 to +1.18 eV. Within 1.5 eV of the Fermi level it is lowest (0.33) at −0.65 eV."]}, "run_times": {"this_property": ["Our DFT code, r²SCAN single point with density of states, 2 runs (5 atoms, 9×9×9 k-mesh, 16×16×16 k-mesh for the density of states): 49 to 75 s each on 4 vCPUs (AMD EPYC).", "Of these, the runs added for the analysis of the shells (methods run: r²SCAN) used 5.0 vCPU-minutes.", "Of these, the runs added for the analysis of the Fermi level (methods run: r²SCAN) used 3.3 vCPU-minutes.", "A calculation may also rest on runs that weren't added for it."]}}